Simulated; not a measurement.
{"formula": "BiSc3(BO3)4", "space_group": "R32", "property": "piezoelectric response", "method": {"name": "r²SCAN, from the Berry phases and stresses of strained cells, the Born charges and the vibrations at Γ, at 0 K", "program": "dft", "known_error": "In our tests of r²SCAN on three crystals like wurtzite, d₃₃ was 2 to 20% from the measured one, and a soft crystal's coefficients, or those whose electrons' and atoms' parts largely cancel, can be much further off."}, "notes": ["The values leave out spin–orbit coupling.", "The remaining notes are on the crystal's structure and ground state.", "With spin–orbit coupling a gap in r²SCAN is usually too narrow, so it needn't be nearer the real one than the gap without."], "values": {"largest_longitudinal_e_C_per_m2": null, "largest_longitudinal_d_pC_per_N": null, "largest_shear_d_pC_per_N": null, "size_of_hydrostatic_d_pC_per_N": null, "largest_longitudinal_g_mV_m_per_N": null, "largest_thickness_coupling_k2_percent": null, "largest_shear_thickness_coupling_k2_percent": null, "largest_clamped_film_e31f_C_per_m2": null, "largest_harvesting_figure_GPa": null, "e_C_per_m2": null, "d_pC_per_N": null}, "structure": {"cell": {"a": 9.813, "c": 7.91}, "sites": [["Bi", "3a", 0, 0, 0], ["Sc", "9d", 0.5478, 0, 0], ["B", "3b", 0, 0, 0.5], ["B", "9e", 0.4525, 0, 0.5], ["O", "9e", 0.5921, 0, 0.5], ["O", "9e", 0.8597, 0, 0.5], ["O", "18f", 0.019, 0.2108, 0.179]], "relaxed_in": "r²SCAN", "starting_structure": "a calculated one from the Alexandria database"}, "ground_state": {"method": "r²SCAN", "program": "dft", "energy_above_hull_meV_per_atom": 0, "magnetic_order": "none"}, "notes_on_the_results": {"notes": ["No reliable coefficients were found. A vibration at Γ is imaginary, at 63i cm⁻¹, so in r²SCAN the crystal would distort, unless zero-point motion or heat holds it. The response to a strain is given only at a minimum. That vibration's kinetic energy is 90% O. Moving the atoms along the vibration at 63i cm⁻¹ would lower the space group to R3.", "The remaining notes are on the crystal's structure and ground state.", "Without spin–orbit coupling, a wide gap in r²SCAN of an oxide of Bi is typically within about 10% of the measured edge of absorption."]}, "run_times": {"this_property": ["r²SCAN DFPT Γ-point phonons, permittivity and Born charges with their ground state (20 atoms, 54 k-points, further k-points of its own for the field's response): 38 s on 16 vCPUs (AMD EPYC)."]}}